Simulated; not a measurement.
{"formula": "Rh3Ge2", "space_group": "P-3m1", "property": "electric field gradients and quadrupole couplings", "method": {"name": "r²SCAN", "program": "dft", "known_error": "In our tests on 74 crystals, 83 quadrupole couplings of various elements lay typically 10% from the measured ones, and within 25% four times in five, though small ones can be far off."}, "notes": ["The gradients are for atoms at rest. Vzz is the tensor's principal value of largest size. A coupling is the size of eQVzz/h, for the isotope's tabulated quadrupole moment Q (Stone, IAEA, INDC(NDS)-0833, 2021). A site's number counts its element's sites in the structure's order."], "caution": "Some of these results are doubtful; see the notes after them.", "structure": {"cell": {"a": 4.07, "c": 5.222}, "sites": [["Rh", "1a", 0, 0, 0], ["Rh", "2d", "1/3", "2/3", 0.3236], ["Ge", "2d", "1/3", "2/3", 0.7937]], "relaxed_in": "r²SCAN", "starting_structure": "a calculated one from the Open Quantum Materials Database"}, "values": {"sites": {"Rh1": {"Vzz_1e21_V_per_m2": -4.1, "asymmetry": 0.0}, "Rh2": {"Vzz_1e21_V_per_m2": 1.63, "asymmetry": 0.0}, "Ge": {"Vzz_1e21_V_per_m2": 5.73, "asymmetry": 0.0, "Vzz_axis": "along c (towards a neighbouring Rh)", "isotope": "73Ge", "quadrupole_coupling_size_MHz": 27.1, "highest_NQR_line_MHz": 4.52}}}, "ground_state": {"method": "r²SCAN", "program": "dft", "energy_above_hull_meV_per_atom": 0, "magnetic_order": "none"}, "notes_on_the_results": {"notes": ["By Löwdin's projections, Ge's p orbital along the axis of Vzz holds 0.86 electrons, and the two across it 0.93 each on average. These counts move charge from anions to cations, so they compare only between sites with like neighbours, and to about 0.03 electron. In our tests an imbalance of under 0.2 electron followed the gradient poorly.", "At Rh1 and Rh2, a coarser mesh of k-points may change the gradient by up to a quarter, or by 0.04 × 10²¹ V/m² where it is small."]}, "run_times": {"this_property": ["r²SCAN single point with electric field gradients (5 atoms, 6,174 k-points): 10 s on 16 vCPUs (AMD EPYC).", "r²SCAN single point with electric field gradients (5 atoms, 2,916 k-points): 16 s on 4 vCPUs (AMD EPYC).", "r²SCAN single point (5 atoms, 1,152 k-points): 13 s on 4 vCPUs (AMD EPYC).", "Together these used 4.6 vCPU-minutes."]}}